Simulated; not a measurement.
{"formula": "PdP2", "space_group": "C2/c", "property": "point defect", "of": {"defect": "Pd vacancy"}, "method": {"name": "r²SCAN supercell at one k-point, searched from several starting structures in PBEsol, corrected for its size, and set against HSE06's band edges", "program": "VASP 6.6.1, with our DFT code for the band edges and the permittivity, and pydefect 0.10.1 for the correction", "known_error": "This sort of defect wasn't checked systematically, but donors' levels deeper than 0.1 eV were 0.4 eV from measured ones on average, and anion vacancies' 0.6 eV; formation energies were 0.5 eV off for Schottky and Frenkel pairs, nearly all in halides, and a like calculation of neutral oxygen vacancies was 0.8 eV off."}, "notes": ["Charges from +2 to −2 were calculated, in a supercell of 54 atoms whose images lie 10.0 Å apart. There, at one mean-value k-point, away from Γ, VASP relaxed 13 defect structures with PBEsol, and then, with r²SCAN, the best at each charge that the defect held. A relaxation stops, often at its first step in the second functional, once it is predicted to gain under 4 meV more in the first or 8 meV in the second, and that gain is counted. One that runs out of steps may have up to 50 meV left. The size correction (after Kumagai and Oba) uses a static permittivity of 18 to 21 by axis.", "This method has missed carriers that trap themselves on low-spin Co in its oxides, so it may miss one on Pd here, and a level near a band edge may in truth be deeper.", "Two or more of the vacancy's holes can bond the anions around it in many ways, and the search began from few of those. In our tests on cations' vacancies a wider one lowered some states by over 1 eV, and changed the stable charges of 25 of 38, mostly by adding a positive one low in the gap. So at the charges that hold that many holes the energy may be too high, and a stable charge or a level may be missing or wrong."], "caution": "Some of these results are doubtful; see the notes after them.", "structure": {"cell": {"a": 6.894, "b": 5.864, "c": 5.887, "beta": 121.67}, "sites": [["Pd", "4c", 0.25, 0.25, 0], ["P", "8f", 0.1862, 0.1241, 0.334]], "relaxed_in": "r²SCAN", "starting_structure": "a calculated one from the Materials Project"}, "values": {"host_band_gap_eV": 1.0, "stable_charges": [0, -1, -2], "further_charges_may_be_stable": true, "transition_levels": [{"charges": "0/-1", "above_valence_band_eV": 0.15, "below_conduction_band_eV": 0.85, "kind": "probably a shallow acceptor"}, {"charges": "-1/-2", "above_valence_band_eV": 0.47, "below_conduction_band_eV": 0.53}], "formation_energy_with_fermi_level_at_valence_band_top_eV": {"0": 2.87, "-1": 3.02, "-2": 3.49}, "formation_energy_with_fermi_level_in_mid_gap_eV": 2.49, "growth_for_these_energies": {"favours_the_defect": "most", "chemical_potentials_from_elements_at_0_K_eV": {"Pd": -1.49}, "in_equilibrium_with": ["elemental P"]}, "opposite_growth": {"chemical_potentials_from_elements_at_0_K_eV": {"Pd": -0.51}, "in_equilibrium_with": ["solid Pd₇P₃ from the Materials Project"], "adds_to_formation_energy_eV": 0.98}, "unpaired_electrons": {"0": 0, "-1": 1, "-2": 0}}, "ground_state": {"method": "r²SCAN", "program": "our DFT code", "energy_above_hull_meV_per_atom": 0, "magnetic_order": "none"}, "notes_on_the_results": {"notes": ["Aligned by the mean electrostatic potential, HSE06's valence-band top lies 0.43 eV below r²SCAN's, and its conduction-band bottom 0.01 eV above r²SCAN's, whose gap is 0.56 eV with the supercell's settings. Unless it is said below, a deep level stays put while those edges move, so its depth changes by that edge's shift.", "At a charge of 0 and −1 the hole has a wide orbital made of the band's own states, so that hole's energy is counted from the valence-band top, and moves with it from r²SCAN to HSE06.", "At a charge of 0, its 4 nearest P (at first 2.35 Å away) move about 0.1 Å inwards. At a charge of −1, with one unpaired electron and 49% of the atoms' spin on four P, its 4 nearest P (at first 2.35 Å away) move about 0.05 Å inwards. At a charge of −2, its 4 nearest P (at first 2.35 Å away) move about 0.05 Å inwards.", "The following capture's numbers are only for information, and aren't settled, since a carrier has a wide orbital, which so small a cell confines. At a charge of −1 the defect can capture an electron from the conduction-band bottom, which frees 0.53 eV. The atoms then move, by 1.0 amu^½ Å in mass-weighted distance, and give 0.03 eV to phonons, so the emission peaks at 0.50 eV. They relax too little within the cell for the phonons' energy to be told from noise, but by a classical estimate the band is 0.09 eV wide at half its height at 300 K. As it came, that energy is 29 meV, for a Huang–Rhys factor of 1.0, which is only for information. The two states' parabolas cross 2.2 eV up, which is the classical barrier to capture without light. Any error in HSE06's gap passes into these energies.", "The level (0/−1) is probably shallow, since nearly all of its depth is the correction for the cell's size.", "The remaining notes are on the crystal's structure and ground state.", "At its size, the gap in r²SCAN is typically 20 to 40% too narrow, by our tests, and can be under half the real one."]}, "run_times": {"this_property": ["Our DFT code, r²SCAN single point (6 atoms, 100 k-points): 6 s on 4 vCPUs (AMD EPYC).", "Our DFT code, HSE06 single point with band energies (6 atoms, 150 k-points, bands at 10 k-points): 81 s on 16 vCPUs (AMD EPYC).", "Our DFT code, r²SCAN single point with band energies (6 atoms, 175 k-points, bands at 4 k-points): 6 s on 4 vCPUs (AMD EPYC).", "Our DFT code, r²SCAN DFPT Γ-point phonons, permittivity and Born charges with their ground state (6 atoms, 216 k-points, 405-point k-mesh for the density and further k-points of its own for the field's response): 43 s on 16 vCPUs (AMD EPYC).", "pydefect, finite-size charge corrections, 14 runs: 1 to 2 s each on 4 vCPUs (Intel Xeon), summing to 27 s.", "Its runs, timed or not, include those on the perfect crystal, and any on an element, but not those behind its hull of competing phases."]}}